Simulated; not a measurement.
{"formula": "CaTiSeO6", "space_group": "P-31c", "property": "band gap", "method": {"name": "HSE06, without phonons or spin–orbit coupling, but for the values that name the coupling", "program": "dft", "known_error": "In our tests on 25 oxides of early transition metals to which it gave 2 to 4 eV, HSE06 missed the measured gap, mostly an edge of absorption, by 0.4 eV on average, and was usually too wide."}, "values": {"band_gap_eV": 3.92, "gap_type": "indirect", "valence_top_at": "M", "conduction_bottom_at": "Γ", "least_direct_gap_eV": 3.98, "least_direct_gap_at": "Γ", "band_gap_with_spin_orbit_eV": 3.93}, "structure": {"cell": {"a": 5, "c": 9.957}, "sites": [["Ca", "2b", 0, 0, 0], ["Ti", "2c", "1/3", "2/3", 0.25], ["Se", "2d", "2/3", "1/3", 0.25], ["O", "12i", 0.0238, 0.388, 0.6469]], "relaxed_in": "r²SCAN", "starting_structure": "a calculated one from the Alexandria database"}, "ground_state": {"method": "r²SCAN", "program": "dft", "energy_above_hull_meV_per_atom": 113, "band_gap_eV": 2.65, "magnetic_order": "none"}, "notes_on_the_results": {"notes": ["The gap with spin–orbit coupling is HSE06's, plus the 0.01 eV that the coupling adds to the gap in r²SCAN on this structure."]}, "run_times": {"this_property": ["HSE06 single point with band energies (18 atoms, 48 k-points, bands at 2 k-points): 26 s on 16 vCPUs (AMD EPYC).", "r²SCAN+SOC single point with band energies (18 atoms, 48 k-points, with a search for the band edges over many further k-points): 13 s on 16 vCPUs (AMD EPYC).", "Together these used 10 vCPU-minutes.", "Of these, the runs added for a study of the band edges with spin–orbit coupling (methods run: r²SCAN+SOC) used 3.5 vCPU-minutes.", "A calculation may also rest on runs that weren't added for it."]}}